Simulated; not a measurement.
{"material": "AlN with Ca on 33.3% of the cation sites and V on 16.7% of the cation sites, stress-free", "wanted": "its permittivity, stiffness and piezoelectric constants", "series": ["AlN with 16 X on cation sites and 8 V on cation sites, in a cell of 48 formula units, stress-free: the element X changes", "AlN with 16 Ca on cation sites and 8 X on cation sites, in a cell of 48 formula units, stress-free: the element X changes", "AlN with 2n Ca on cation sites and n V on cation sites, in a cell of 48 formula units, stress-free: the number n changes"], "method": "Plane-wave PAW DFT in our DFT code, at 0 K, in a neutral periodic cell of 48 formula units, Al24Ca16V8N48, with a smooth cutoff centred at 570 eV (510 in HSE06). Structures were searched with the learned potential PET-MAD, and relaxed on the forces of r²SCAN+rVV10. The cations are in one fixed quasi-random arrangement. The cell's a and c are relaxed, and it keeps its hexagonal shape. Values in r²SCAN, PBEsol, LDA and HSE06 are each relaxed again in that functional, on its own lattice. Gaps are between the last filled and the first empty level on four k-points that include Γ, after a search for lower electronic states. Optical permittivities and Born charges are by perturbation theory, on k-points that our DFT code refines. The ions' harmonic response, the stiffness and the Berry phases are by finite differences on the k-point (¼, ¼, ¼), and in HSE06 on those four points.", "definitions": "Permittivities are relative and at fixed strain, stiffnesses are at fixed field, and piezoelectric constants are the proper ones. All are those of one domain, with no part from moving walls, hopping defects or a change of phase. Axis 3 is c, from a cation to the anion that it bonds along c, and the tensors are averaged about it. d33f = e33/C33 and e31f = e31 − e33·C13/C33 are a clamped film's, kt² = e33²/(e33² + ε₀·ε33·C33), and the sound speed is the longitudinal one at open circuit. The effective polar frequency is that at which one vibration with all the Born charges' strength would give the ions' part of the permittivity. The shifts are means along axis 3, for a field or a strain along it, and linearity is tested only there. Coordinations are Hoppe's effective ones.", "known_errors": ["Mean errors of r²SCAN+rVV10 against measurements at room temperature, with marks that were set beforehand: undoped wurtzites' stiffness, 5% on 15 values (mark 10%); undoped wurtzites' piezoelectric constants, 17% on 6 values (mark 20%); undoped wurtzites' static permittivity, 8% on 5 values (mark 15%); AlScN's stiffness, 5% on 14 values (mark 10%) and 8% on 6 changes with doping (mark 50%); AlScN's piezoelectric constants e, 10% on 11 values (mark 20%) and 22% on 2 changes with doping (mark 50%); AlScN's piezoelectric constants d, 13% on 7 values (mark 30%); d33 in wurtzite alloys other than AlScN, 57% on 4 values (mark 30%), which misses; their gain in d33, 37% on 6 changes with doping (mark 50%); AlN alloys' coupling, 36% on 7 values (mark 30%) and 65% on 2 changes with doping (mark 50%), which misses; AlN alloys' sound speed, 6% on 5 values (mark 7%) and 20% on 3 changes with doping (mark 50%); AlN alloys' static permittivity, 19% on 8 values (mark 20%); wurtzites' optical permittivity, 12% on 11 values (mark 10%) and 37% on 5 changes with doping (mark 50%), which misses.", "For AlN and its alloys alone, the sizes were off by these amounts: static permittivity −35 to +15% (9 values); constants e −13 to +24% (14 values); constants d −22 to +28% (9 values); coupling −4 to +94% (7 values); stiffness −16 to +14% (19 values); optical permittivity −6 to −3% (3 values).", "Most alloys' measured values are films' or resonators', and laboratories differ by up to about half, so that error may not all be the method's. Strained films, GaN's piezoelectric constants and hosts other than AlN, GaN and ZnO weren't checked against measurements.", "Against denser k-meshes, in three alloys, the semilocal permittivities, stiffnesses and e33 moved by 0.2% at most, and the shears' e by under 2%.", "In 8 polar cells VASP, along our DFT code's patterns of shifts, differed on average by 12.6% in the ions' part of ε33, 1.2% in e33 and 0.3% in C33.", "In 12 nitride alloys, the standard deviation between two or three quasi-random arrangements was 0 to 8% in e33, 1 to 12% in d33f and 0 to 5% in ε33."], "phases": {"wurtzite": {"static_permittivity_33": {"r²SCAN+rVV10": 13.98, "r²SCAN": 14.37, "PBEsol": 14.89, "LDA": 14.74, "HSE06": 13.81}, "static_permittivity_11": {"r²SCAN+rVV10": 13.7, "r²SCAN": 14.06, "PBEsol": 14.44, "LDA": 14.1, "HSE06": 13.58}, "optical_permittivity_33": {"r²SCAN+rVV10": 5.97, "r²SCAN": 5.85, "PBEsol": 6.64, "LDA": 6.73, "HSE06": 5.01}, "optical_permittivity_11": {"r²SCAN+rVV10": 5.86, "r²SCAN": 5.79, "PBEsol": 6.5, "LDA": 6.54, "HSE06": 5.16}, "e33_C_per_m2": {"r²SCAN+rVV10": 0.77, "r²SCAN": 0.63, "PBEsol": 0.84, "LDA": 0.93, "HSE06": 0.91}, "e31_C_per_m2": {"r²SCAN+rVV10": -0.73, "r²SCAN": -0.67, "PBEsol": -0.7, "LDA": -0.74, "HSE06": -0.56}, "e15_C_per_m2": {"r²SCAN+rVV10": -0.41, "r²SCAN": -0.31, "PBEsol": -0.43, "LDA": -0.49, "HSE06": -0.21}, "d33_pm_per_V": {"r²SCAN+rVV10": 10.6, "r²SCAN": 8.9, "PBEsol": 11.9, "LDA": 13.2, "HSE06": 10.5}, "d31_pm_per_V": {"r²SCAN+rVV10": -7.2, "r²SCAN": -6.4, "PBEsol": -7.4, "LDA": -8.1, "HSE06": -6.0}, "d15_pm_per_V": {"r²SCAN+rVV10": -11.1, "r²SCAN": -8.4, "PBEsol": -11.7, "LDA": -12.9, "HSE06": -5.9}, "d33f_pm_per_V": {"r²SCAN+rVV10": 4.08, "r²SCAN": 3.53, "PBEsol": 4.78, "LDA": 5.02, "HSE06": 5.64}, "e31f_C_per_m2": {"r²SCAN+rVV10": -1.09, "r²SCAN": -0.94, "PBEsol": -1.1, "LDA": -1.21, "HSE06": -0.93}, "thickness_coupling_kt2_percent": {"r²SCAN+rVV10": 2.5, "r²SCAN": 1.7, "PBEsol": 2.9, "LDA": 3.5, "HSE06": 4.0}, "C33_GPa": {"r²SCAN+rVV10": 190, "r²SCAN": 179, "PBEsol": 175, "LDA": 186, "HSE06": 162}, "C11_GPa": {"r²SCAN+rVV10": 163, "r²SCAN": 151, "PBEsol": 162, "LDA": 171, "HSE06": 151}, "C12_GPa": {"r²SCAN+rVV10": 65, "r²SCAN": 60, "PBEsol": 70, "LDA": 73, "HSE06": 58}, "C13_GPa": {"r²SCAN+rVV10": 86, "r²SCAN": 76, "PBEsol": 85, "LDA": 94, "HSE06": 66}, "C44_GPa": {"r²SCAN+rVV10": 37, "r²SCAN": 37, "PBEsol": 37, "LDA": 38, "HSE06": 36}, "sound_speed_along_c_km_per_s": {"r²SCAN+rVV10": 7.78, "r²SCAN": 7.56, "PBEsol": 7.48, "LDA": 7.62, "HSE06": 7.31}, "gap_eV": {"r²SCAN+rVV10": 0.9, "r²SCAN": 0.92, "PBEsol": 0.75, "LDA": 0.72, "HSE06": 1.97}, "lattice_constants_A": {"r²SCAN+rVV10": [3.322, 5.334], "r²SCAN": [3.334, 5.342], "PBEsol": [3.325, 5.318], "LDA": [3.292, 5.269], "HSE06": [3.341, 5.358]}, "what_explains_them_in_r²SCAN+rVV10": {"c_over_a": 1.606, "mean_u": 0.3893, "least_and_most_buckling_of_a_column_A": [-0.06, 0.94], "volume_per_cation_site_A3": 25.48, "density_g_per_cm3": 3.216, "by_element": {"Al": {"coordination": 3.6, "bond_A": 1.897, "bader_charge_e": 2.47, "born_charge_11_33_e": [2.73, 2.71], "shift_against_N_pm_per_MV_per_cm": 0.38, "shift_against_N_pm_per_percent_of_strain": 0.36}, "V": {"coordination": 3.7, "bond_A": 1.81, "bader_charge_e": 1.94, "born_charge_11_33_e": [3.37, 3.17], "shift_against_N_pm_per_MV_per_cm": 0.2, "shift_against_N_pm_per_percent_of_strain": 0.84}, "Ca": {"coordination": 3.9, "bond_A": 2.298, "bader_charge_e": 1.44, "born_charge_11_33_e": [2.25, 2.3], "shift_against_N_pm_per_MV_per_cm": 0.56, "shift_against_N_pm_per_percent_of_strain": 1.45}, "N": {"coordination": 2.8, "bond_A": 1.891, "bader_charge_e": -2.04, "born_charge_11_33_e": [-2.68, -2.65]}}, "largest_shear_stress_that_the_held_shape_leaves_GPa": 1.5, "effective_polar_frequency_11_33_per_cm": [447, 435], "ions'_part_of_the_permittivity_33": {"linear": 8.01, "between fields of ±1 MV/cm": 8.03}, "with_the_ions_clamped": {"e33_C_per_m2": -0.57, "C33_GPa": 329}, "ions'_part_of_e33_C_per_m2": {"linear": 1.34, "between strains of ±0.5%": 1.32}}}}, "changes": {"from": "AlN, stress-free", "the wurtzite phase's static permittivity along c": {"r²SCAN+rVV10": 4.83, "r²SCAN": 5.2, "PBEsol": 5.1, "LDA": 5.21, "HSE06": 4.66, "methods_agree_on_the_sign": "yes"}, "the wurtzite phase's e33, in C/m²": {"r²SCAN+rVV10": -0.74, "r²SCAN": -0.83, "PBEsol": -0.75, "LDA": -0.71, "HSE06": -0.62, "methods_agree_on_the_sign": "yes"}, "the wurtzite phase's d33 with its plane clamped, in pm/V": {"r²SCAN+rVV10": 0.16, "r²SCAN": -0.28, "PBEsol": 0.3, "LDA": 0.59, "HSE06": 1.62, "methods_agree_on_the_sign": "no"}, "the wurtzite phase's thickness coupling kt², in %": {"r²SCAN+rVV10": -4.3, "r²SCAN": -4.7, "PBEsol": -4.7, "LDA": -4.4, "HSE06": -3.1, "methods_agree_on_the_sign": "yes"}, "the wurtzite phase's C33, in GPa": {"r²SCAN+rVV10": -194, "r²SCAN": -205, "PBEsol": -179, "LDA": -185, "HSE06": -219, "methods_agree_on_the_sign": "yes"}}, "r²SCAN+rVV10_structure_of_the_wurtzite_phase": {"cell_A": [[9.965, 0.0, 0.0], [0.0, 11.507, 0.0], [0.0, 0.0, 10.667]], "fractional_positions": {"Al": "0.9883 0.0206 0.9959; 0.1495 0.2435 0.9872; 0.0013 0.0007 0.5081; 0.1756 0.2603 0.5020; 0.0114 0.1705 0.7428; 0.1558 0.4178 0.7555; 0.0085 0.6610 0.2706; 0.0040 0.4889 0.5147; 0.9696 0.6491 0.7425; 0.3375 0.1566 0.2521; 0.5194 0.4706 0.2170; 0.5184 0.2633 0.4081; 0.5121 0.9304 0.2726; 0.5102 0.9038 0.7585; 0.8210 0.2453 0.8972; 0.6755 0.0003 0.5052; 0.8474 0.2501 0.5123; 0.6395 0.1445 0.7409; 0.8206 0.4195 0.7251; 0.6619 0.4941 0.9928; 0.8456 0.9197 0.2749; 0.6892 0.4874 0.4894; 0.8445 0.7459 0.5020; 0.6587 0.6465 0.7341", "V": "0.0064 0.1566 0.2546; 0.1582 0.7549 0.5121; 0.1608 0.9269 0.7455; 0.3222 0.1656 0.7587; 0.3335 0.6851 0.2761; 0.3207 0.6751 0.7530; 0.6925 0.1500 0.2748; 0.6868 0.6871 0.2652", "Ca": "0.1718 0.4102 0.2565; 0.9734 0.4854 0.9885; 0.1071 0.7702 0.0004; 0.1794 0.9229 0.2643; 0.3421 0.9861 0.9807; 0.5063 0.2365 0.0190; 0.3533 0.0276 0.5152; 0.5079 0.4152 0.7864; 0.3006 0.5184 0.0022; 0.4954 0.7311 0.0076; 0.3565 0.4923 0.5019; 0.5199 0.7545 0.4962; 0.6822 0.0032 0.0191; 0.8220 0.4187 0.2556; 0.8011 0.7281 0.0036; 0.8340 0.9084 0.7615", "N": "0.9874 0.0119 0.1983; 0.1613 0.2117 0.1745; 0.0139 0.1592 0.4381; 0.1541 0.4124 0.4675; 0.0260 0.0180 0.6806; 0.1711 0.2480 0.6849; 0.9906 0.1706 0.9236; 0.1570 0.3895 0.9268; 0.0004 0.5214 0.1992; 0.1786 0.7333 0.2158; 0.0091 0.6680 0.4562; 0.1503 0.9035 0.4747; 0.9934 0.4919 0.6931; 0.1556 0.7595 0.6872; 0.9755 0.6584 0.9064; 0.1309 0.9465 0.9011; 0.3684 0.0076 0.2011; 0.5347 0.2080 0.2349; 0.3370 0.2121 0.4177; 0.5576 0.4191 0.3847; 0.3280 0.9990 0.7307; 0.4737 0.2201 0.7033; 0.3077 0.1776 0.9203; 0.5046 0.4267 0.0478; 0.3520 0.5415 0.2358; 0.5082 0.7615 0.2455; 0.3067 0.6879 0.4490; 0.5256 0.9369 0.4402; 0.3084 0.5203 0.7255; 0.4855 0.7414 0.7054; 0.3002 0.6997 0.9077; 0.5299 0.9017 0.9250; 0.6864 0.9995 0.2383; 0.8473 0.2187 0.2144; 0.6883 0.1684 0.4499; 0.8496 0.4059 0.4696; 0.6419 0.9970 0.6759; 0.8430 0.2444 0.6944; 0.6723 0.1623 0.9050; 0.7830 0.4004 0.9037; 0.6790 0.5649 0.1680; 0.8462 0.7609 0.2335; 0.7084 0.6454 0.4245; 0.8452 0.9176 0.4583; 0.6641 0.4960 0.6584; 0.8168 0.7230 0.6713; 0.6368 0.6198 0.8988; 0.8691 0.9102 0.9756"}}, "run_times": ["one phase's search with PET-MAD, and its r²SCAN+rVV10 relaxations in our DFT code, 2 runs (96 atoms): 190 to 453 s each on 8 vCPUs (Intel Xeon).", "r²SCAN+rVV10 relaxations and responses to fields and strains, for 1 phase, in our DFT code (96 atoms): 936 s on 16 vCPUs (AMD EPYC).", "the phases relaxed again in r²SCAN, in our DFT code, with steps from PET-MAD (96 atoms): 59 s on 8 vCPUs (AMD EPYC).", "r²SCAN relaxations and responses to fields and strains, for 1 phase, in our DFT code (96 atoms): 787 s on 16 vCPUs (AMD EPYC).", "the phases relaxed again in PBEsol, in our DFT code, with steps from PET-MAD (96 atoms): 101 s on 8 vCPUs (Intel Xeon).", "PBEsol relaxations and responses to fields and strains, for 1 phase, in our DFT code (96 atoms): 915 s on 16 vCPUs (Intel Xeon).", "the phases relaxed again in LDA, in our DFT code, with steps from PET-MAD (96 atoms): 41 s on 8 vCPUs (AMD EPYC).", "LDA relaxations and responses to fields and strains, for 1 phase, in our DFT code (96 atoms): 292 s on 16 vCPUs (AMD EPYC 9R45).", "HSE06 relaxations and responses to fields and strains, for 1 phase, in our DFT code (96 atoms): 7,188 s on 16 vCPUs (AMD EPYC)."]}